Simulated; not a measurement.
{"formula": "Fe5B6", "space_group": "Cmmm", "property": "magnetic ground state among collinear orders", "method": {"name": "r²SCAN", "program": "dft", "known_error": "On metals of V to Ni other than oxides and halides in our tests, it told rightly whether a magnet has a net moment or is an antiferromagnet in 82 of 96, made strong magnets' net moments 14% too large on average, and gave moments to 13 of 22 that have no magnetic order. Its competing phases and elements may have used one too. Put on one zero, their energies agreed within 0.13 meV per atom in nine of ten, but about one magnetic run in fifty ended in another state."}, "notes": ["The moments are spins alone, and a site's is that within a sphere whose radius is about 0.4 of its atom's shortest bond.", "A label such as Fe1 counts that element's sites, in the structure's order.", "Moments that are too large can reverse the polarisation's sign, as they do in iron.", "r²SCAN puts the magnetic metals Cr, Fe and Co too low in energy beside many of their compounds, so one that has been made can seem unstable, most of all where that element is among its competing phases.", "In our tests r²SCAN made most magnetic metals' net moments too large, a few by over half. A weak moment can be several times too large, and even a large one may not be real."], "caution": "Some of these results are doubtful; see the notes after them.", "structure": {"cell": {"a": 2.931, "b": 20.336, "c": 2.904}, "sites": [["Fe", "2a", 0, 0, 0], ["Fe", "4i", 0, 0.3828, 0], ["Fe", "4j", 0, 0.1964, 0.5], ["B", "4i", 0, 0.275, 0], ["B", "4j", 0, 0.0898, 0.5], ["B", "4j", 0, 0.4579, 0.5]], "relaxed_in": "r²SCAN", "starting_structure": "a calculated one from the Alexandria database"}, "values": {"magnetic_order": "ferromagnetic", "kind_of_order_is_decided_in_this_method": true, "net_moment_μB_per_formula_unit": 9.09, "magnetisation_T": 1.22, "site_moments_μB": {"Fe1": 1.85, "Fe2": 1.9, "Fe3": 1.81, "B1": -0.05}, "spin_polarisation_at_fermi_level_percent": -44, "list_of_orders": [{"order": "parallel spins", "energy_meV_per_magnetic_atom": 0}, {"order": "spins opposed in none of the Fe2–Fe3 pairs at 2.62 Å, all of the Fe3–Fe3 pairs at 2.63 Å, none of the Fe1–Fe2 pairs at 2.80 Å and 1/3 of the Fe2–Fe2 pairs at 5.59 Å", "energy_meV_per_magnetic_atom": 7.5}, {"order": "spins opposed in half of the Fe2–Fe3 pairs at 2.62 Å, none of the Fe3–Fe3 pairs at 2.63 Å, none of the Fe1–Fe2 pairs at 2.80 Å and 2/3 of the Fe2–Fe2 pairs at 5.59 Å", "energy_meV_per_magnetic_atom": 31}, {"order": "spins opposed in all of the Fe2–Fe3 pairs at 2.62 Å, all of the Fe3–Fe3 pairs at 2.63 Å, none of the Fe1–Fe2 pairs at 2.80 Å and 1/3 of the Fe2–Fe2 pairs at 5.59 Å", "energy_meV_per_magnetic_atom": 37}]}, "ground_state": {"method": "r²SCAN", "program": "dft", "energy_above_hull_meV_per_atom": 54}, "notes_on_the_results": {"notes": ["By their coarse meshes of k-points, the list's energies can be several meV off.", "The polarisation is averaged over about 0.1 eV, and is negative since it favours the minority spin.", "This is the lowest state found from 29 collinear starts. The list's distances and energies, per Fe, are from rougher runs with fewer k-points, on the structure relaxed from parallel spins. The list leaves out further states, from +35 up."]}}